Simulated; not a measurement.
{"formula": "Y2TiAu3Al4", "space_group": "P-4m2", "property": "orbital make-up of the electronic states", "method": {"name": "r²SCAN, with Löwdin's projections of the states", "program": "our DFT code", "known_error": "In our tests on 61 crystals, our DFT code and VASP agreed within 0.05 eV on a centre and 1 point on a share nine times in ten, but another choice of orbitals often changes a share by 10 to 60% of itself, and typically moves a centre by 0.1 eV, or by 0.3 for an early metal's d and 0.7 for a metal's p."}, "notes": ["Our DFT code projects the states on free atoms' orbitals, made orthogonal by Löwdin's method, and our own script averages over energy, so counts and shares are approximate.", "A shell's centre is the mean energy of the middle 80% of its filled states, over all its element's atoms, and its marks are the means around their 10% and 90% points. Its count includes its share of the bonds, so a formally empty shell has one too.", "Energies are from the Fermi level, and states are counted down to −12 eV, or −17 for Y 4d, Ti 3d and Al 3p. A shell may have gaps between its marks, so its centre is a mean and needn't be a level. Weight in a distant band can pull a mark far out, and the centre too.", "Densities of states are of both spins, and are converged to about 5%, except beside narrow peaks and in dips. Those at the Fermi level are averaged over about 0.1 eV, so beside a steep edge they take in its tail.", "The rest of the states lies in shells that aren't named, such as most elements' outer s, or in no orbital, as between the atoms. Most metals' empty p shells aren't projected on, so their neighbours' counts and shares take in part of that weight.", "The d shell of Y is wide enough to take in part of the neighbours' states, so its weight in the filled states and at the Fermi level can be too high.", "These states are calculated without spin–orbit coupling, which would split Au 5d."], "caution": "The crystal's structure or ground state is in some doubt; see the notes after the results.", "structure": {"cell": {"a": 4.183, "c": 11.212}, "sites": [["Y", "2g", 0, 0.5, 0.2496], ["Ti", "1a", 0, 0, 0], ["Au", "1b", 0.5, 0.5, 0], ["Au", "2g", 0, 0.5, 0.6339], ["Al", "1c", 0.5, 0.5, 0.5], ["Al", "1d", 0, 0, 0.5], ["Al", "2g", 0, 0.5, 0.8557]], "relaxed_in": "r²SCAN", "starting_structure": "a calculated one from the Alexandria database"}, "values": {"filled_shells": {"Y 4d": {"electrons_per_atom": 2.1, "centre_eV": -2.14, "lower_mark_eV": -6.3, "upper_mark_eV": -0.3}, "Ti 3d": {"electrons_per_atom": 2.9, "centre_eV": -1.13, "lower_mark_eV": -4.5, "upper_mark_eV": -0.2}, "Au 5d": {"electrons_per_atom": 9.5, "centre_eV": -5.61, "lower_mark_eV": -6.5, "upper_mark_eV": -4.4}, "Al 3p": {"electrons_per_atom": 2.5, "centre_eV": -2.95, "lower_mark_eV": -7.0, "upper_mark_eV": -0.5}}, "states_at_the_fermi_level_per_eV_per_atom": 0.45, "mean_states_per_eV_per_atom_in_ranges_from_the_fermi_level": {"−1.5 to 0 eV": 0.64, "−0.3 to 0 eV": 0.55, "0 to 0.3 eV": 0.44, "0 to 1.5 eV": 0.5}, "shares_at_the_fermi_level_percent": {"Ti 3d": 33, "Al 3p": 26, "Y 4d": 24, "Au 5d": 6, "the rest": 11}, "states_at_the_fermi_level_per_eV_per_atom_of_its_element": {"Y 4d": 0.55, "Ti 3d": 1.49, "Au 5d": 0.091, "Al 3p": 0.3}}, "ground_state": {"method": "r²SCAN", "program": "our DFT code", "energy_above_hull_meV_per_atom": 77, "magnetic_order": "antiferromagnetic"}, "notes_on_the_results": {"notes": ["Within 1.5 eV of the Fermi level the density of states, per eV and atom and averaged over about 0.1 eV, is highest (0.83) at −0.70 eV. It stays above half of that from −1.78 to +0.23 eV, which reaches beyond those 1.5 eV. Within 1.5 eV of the Fermi level it is lowest (0.38) at +0.30 eV.", "The remaining notes are on the crystal's structure and ground state.", "DFT often gives a metal weak moments that the real one lacks, so this one's may not be real."]}, "run_times": {"this_property": ["Our DFT code, r²SCAN single point with density of states, 2 runs (20 atoms, 144 k-points, 726-point k-mesh for the density of states, spin-polarised): 5.1 to 5.7 min each on 16 vCPUs (Intel Xeon)."]}}